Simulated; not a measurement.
{"formula": "Fe2MnSi", "space_group": "Fm-3m", "property": "surface energy and work function", "of": {"face": "(1 1 0)", "termination": "Fe2MnSi, with Fe2MnSi at 1.96 Å beneath it as cut"}, "method": {"name": "r²SCAN on a slab", "program": "dft", "known_error": "In our r²SCAN tests on four faces of Fe and Ni, work functions were 0.25 to 1.0 eV too low, and Fe's mean surface energy matched measurement; other magnets' are untested."}, "notes": ["The slab was started in the crystal's magnetic order, and no other was tried at the face.", "The surface stress is rough: in our test on one face of a metal, it went from 0.8 to 1.9 N/m with the mesh and the thickness.", "The moments are sizes, for each element's outermost atoms, however deep those lie. Each is within a sphere whose radius is about 0.4 of its atom's shortest bond, so a change in that bond at the face changes the value by that alone.", "The cut breaks 18.2 Fe–Fe (2.75 to 2.82 Å), 18.2 Fe–Mn (2.42 Å), 18.2 Fe–Si (2.40 Å) and 18.2 Mn–Si (2.78 Å) bonds per nm², for the two new faces together.", "The slab is bare and stoichiometric. A learned potential (PET-OMat) chose its cut and starting positions, from which r²SCAN relaxed it. A reconstruction may have been missed, and no other thickness was tried.", "The remaining notes are on the crystal's structure and ground state.", "A real form can lie above another if it is made at high pressure or temperature. DFT can also misrank two forms, as r²SCAN puts rutile above anatase, and hcp Co above bcc.", "r²SCAN puts the magnetic metals Cr, Fe and Co too low in energy beside many of their compounds, so one that has been made can seem unstable, most of all where that element is among its competing phases.", "r²SCAN can give a metal moments that are too large, or that the real one lacks, and can choose the wrong order."], "caution": "The crystal's structure or ground state is in some doubt; see the notes after the results.", "structure": {"cell": {"a": 5.57}, "sites": [["Fe", "8c", 0.25, 0.25, 0.25], ["Mn", "4a", 0, 0, 0], ["Si", "4b", 0.5, 0.5, 0.5]], "relaxed_in": "r²SCAN", "starting_structure": "a calculated one from the Materials Project", "slab": {"atoms": 48, "thickness_A": 11.8, "surface_cell": {"a": 6.81, "b": 6.84, "gamma": 70.6}}}, "values": {"surface_energy_J_per_m2": 2.29, "work_function_eV": 4.71, "tensile_surface_stress_averaged_over_directions_N_per_m": -0.3, "outer_atoms_move_out_from_slab_middle_A": {"Mn": 0.07, "Fe": 0.13, "Si": -0.05}, "moment_within_spheres_of_topmost_atoms_μB": {"Mn": 3.41, "Fe": 2.49}, "their_moment_within_spheres_in_the_crystal_μB": {"Mn": 2.76, "Fe": 0.89}}, "ground_state": {"method": "r²SCAN", "program": "dft", "energy_above_hull_meV_per_atom": 84, "magnetic_order": "antiferromagnetic"}, "notes_on_the_results": {"notes": ["The remaining notes are on the crystal's structure and ground state.", "Another structure of this formula, one built by analogy with a form of Fe₂CoSi, in space group F-43m, lies 6 meV per atom below the crystal.", "In its magnetic order, a distortion strains the crystal by up to 0.4% and shifts atoms by up to 0.03 Å, which is averaged out in the structure that is given."]}, "run_times": {"this_property": ["The learned potential PET-OMat, screening and relaxations of candidate slabs, 3 runs (at most 96 atoms): from 51 s (1 face) to 2.1 min (7 faces) on 16 vCPUs (AMD EPYC), summing to 3.8 min.", "r²SCAN relaxation in a fixed cell, 3 runs (spin-polarised, cell with vacuum): from 1.9 min (16 atoms, 100 k-points, 5 steps) to 14 min (48 atoms, 36 k-points, 8 steps) on 16 vCPUs, summing to 30 min.", "r²SCAN single point, 6 runs (spin-polarised): from 22 s (8 atoms, 2,156 k-points) to 24 min (48 atoms, 64 k-points, cell with vacuum) on 16 vCPUs, summing to 30 min.", "Together these used 17 vCPU-hours.", "These runs were for 3 cuts of its faces together."]}}